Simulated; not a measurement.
{"formula": "FeNi12Sn3", "space_group": "P4/mmm", "property": "relaxed structure and formation energy", "method": {"name": "r²SCAN", "program": "dft", "known_error": "On magnetic metals in our tests, it missed measured formation enthalpies by 0.08 eV per atom and volumes by 2% on average. Its competing phases and elements may have used any of our builds. Put on one zero, their energies agreed within 0.13 meV per atom in nine of ten, but about one magnetic run in fifty ended in another state."}, "notes": ["A learned potential took the relaxation's first steps, and DFT finished it. No distortion of lower symmetry was looked for, except any that an order of spins or orbitals brings, so the crystal may be unstable against one.", "The values with spin–orbit coupling rest on a further run, with no atom moved and the spins started along c. All the others leave it out.", "The hull is built from a list of measured and predicted phases of these elements, in the same method. Most of those were relaxed by a learned potential and then loosely by DFT, which in a few left the potential's cell as it was.", "In our tests the cohesive energies of 22 transition metals missed by 0.4 eV per atom on average, and a compound carries its elements' errors in proportion.", "The states at the Fermi level are averaged over about 0.1 eV.", "A label such as Ni1 counts that element's sites, in the structure's order.", "Our list of phases has no other structure of this formula, so none was compared.", "r²SCAN puts the magnetic metals Cr, Fe and Co too low in energy beside many of their compounds, so one that has been made can seem unstable, most of all where that element is among its competing phases. In our tests, the formation energies of CoSb, Co₂P, Zr₂Co, HfCo₂, FeGe, FeSi and Cr₃Si lay about 0.1 to 0.2 eV per atom above measured ones, but those of Pt's alloys with Cr or Fe (CrPt₃, FePt, FePt₃ and Fe₃Pt) lay about as far below. r²SCAN puts grey tin, the reference for Sn, about 0.1 eV per atom too far below white tin, the metal (against the real difference in Mehl et al., arXiv:2010.07168). So a metal's formation energy can be about 0.1 eV too high for each Sn atom, as our fit to measured intermetallics also finds, with a wide scatter. That changes its energy above the hull only where elemental Sn is a competing phase.", "r²SCAN can give a metal moments that are too large, or that the real one lacks, and can choose the wrong order."], "caution": "Some of these results are doubtful; see the notes after them.", "values": {"formation_energy_eV_per_atom": -0.118, "energy_above_hull_meV_per_atom": 17, "cohesive_energy_eV_per_atom": 4.51, "band_gap_eV": 0.0, "states_at_fermi_level_per_eV_per_atom": 0.45, "unenhanced_sommerfeld_coefficient_mJ_per_K2_per_mol_of_atoms": 1.06, "density_g_per_cm3": 9.54, "volume_Å3_per_atom": 12.14, "magnetic_order": "ferromagnetic", "kind_of_order_is_decided_in_this_method": false, "net_moment_μB_per_formula_unit": 6.14, "formation_energy_with_spin_orbit_eV_per_atom": -0.117, "band_gap_with_spin_orbit_eV": 0.0, "states_at_fermi_level_with_spin_orbit_per_eV_per_atom": 0.44, "dimensions_of_bonding": 3, "is_polar": false, "nearest_neighbours_Å": {"Fe–Ni": 2.46, "Ni–Ni": 2.46, "Ni–Sn": 2.59}, "neighbours": {"Fe": "12 Ni (8 at 2.46 and 4 at 2.59 Å) [cuboctahedron]", "Ni1": "8 Ni at 2.46 Å and 4 Fe at 2.59 Å [cuboctahedron]", "Ni2, Ni3 and Ni5": "4 Sn at 2.59 to 2.61 Å and 8 Ni at 2.59 to 2.64 Å [cuboctahedron]", "Ni4": "2 Fe at 2.46 Å, 8 Ni (2 at 2.46, 4 at 2.59 and 2 at 2.64 Å) and 2 Sn at 2.63 Å [cuboctahedron]", "Sn1 and Sn2": "12 Ni at 2.59 to 2.63 Å [cuboctahedron]"}, "shortest_distances_of_other_pairs_Å": {"Fe–Sn": 3.53, "Fe–Fe": 3.66, "Sn–Sn": 3.66}, "lowest_mixture_of_other_formulas": [{"formula": "FeNi8", "space_group": "I4/mmm", "share_of_atoms": 0.506, "formation_energy_eV_per_atom": -0.06, "structure_is_from": "Alexandria"}, {"formula": "Ni3Sn2", "space_group": "Pnma", "share_of_atoms": 0.469, "formation_energy_eV_per_atom": -0.215, "structure_is_from": "the Materials Project"}, {"formula": "FeNi3", "space_group": "Pm-3m", "share_of_atoms": 0.025, "formation_energy_eV_per_atom": -0.13, "structure_is_from": "the Materials Project"}], "energy_above_that_mixture_meV_per_atom": 17}, "structure": {"cell": {"a": 3.659, "c": 14.51}, "sites": [["Fe", "1a", 0, 0, 0], ["Ni", "1c", 0.5, 0.5, 0], ["Ni", "1d", 0.5, 0.5, 0.5], ["Ni", "2h", 0.5, 0.5, 0.2442], ["Ni", "4i", 0, 0.5, 0.1133], ["Ni", "4i", 0, 0.5, 0.3717], ["Sn", "1b", 0, 0, 0.5], ["Sn", "2g", 0, 0, 0.2435]], "relaxed_in": "r²SCAN", "before_relaxation": {"source": "a calculated one from the Alexandria database", "space_group": "P4/mmm", "cell": {"a": 3.699, "c": 14.671}, "sites": [["Fe", "1a", 0, 0, 0], ["Ni", "1c", 0.5, 0.5, 0], ["Ni", "1d", 0.5, 0.5, 0.5], ["Ni", "2h", 0.5, 0.5, 0.2443], ["Ni", "4i", 0, 0.5, 0.113], ["Ni", "4i", 0, 0.5, 0.3715], ["Sn", "1b", 0, 0, 0.5], ["Sn", "2g", 0, 0, 0.2426]]}}, "notes_on_the_results": {"notes": ["The formation energy is relative to ferromagnetic bcc Fe, ferromagnetic fcc Ni and grey Sn.", "The relaxed crystal is itself among the listed phases, one from Alexandria.", "The magnetic order is undecided, since the lowest states are too close to rank with confidence."]}, "run_times": {"relaxation_and_ground_state": ["The learned potential PET-OMat, first guess at the structure, which DFT may not use (16 atoms): 9 s on 4 vCPUs (Intel Xeon).", "r²SCAN single point, 10 runs: from 11 s (16 atoms, 50 k-points, spin-polarised) to 15 min (64 atoms, 64 k-points, spin-polarised, light settings) on 4 vCPUs, summing to 31 min.", "r²SCAN single point, 4 runs (32 atoms, spin-polarised): from 27 s (100 k-points, light settings) to 1.8 min (648 k-points) on 16 vCPUs (Intel Xeon), summing to 3.5 min.", "r²SCAN single point (16 atoms, 1,176 k-points, spin-polarised): 5 s on one H100 GPU.", "r²SCAN relaxation (16 atoms, 196 k-points, spin-polarised, 5 steps): 41 s on 4 vCPUs (Intel Xeon 6975P-C).", "r²SCAN single point with band energies (16 atoms, 1,296 k-points, bands at 130 k-points, spin-polarised): 66 s on 16 vCPUs (AMD EPYC).", "r²SCAN single point with density of states (16 atoms, 98 k-points, 784-point k-mesh for the density of states, spin-polarised): 38 s on 4 vCPUs (Intel Xeon 6975P-C).", "r²SCAN+SOC single point with density of states (16 atoms, 98 k-points, 784-point k-mesh for the density of states): 6 s on one H100 GPU.", "Together these used 3.4 vCPU-hours and 11 s of an H100."]}}